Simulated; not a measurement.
{"formula": "LiF", "space_group": "Fm-3m", "property": "sound speeds, the Debye temperature, and rough estimates of the thermal conductivity", "method": {"name": "Christoffel's equation for sound, starting from the crystal as relaxed in AM05", "program": "VASP 6.6.1", "run_in": "AM05", "by_quantity": ["Debye temperature, longitudinal speed of sound, transverse speed of sound: AM05, from the elastic constants"], "in_general": "The elastic constants, from strained cells in the ground state's own method, give the speeds and the Debye temperature. Cahill's model gives the conductivity of a glass, and Slack's formula a rough one for the crystal, with no scattering calculated and the anharmonicity guessed from Poisson's ratio. In our test on 51 measured crystals, with r²SCAN's elastic constants, Slack's was typically off by a factor of 2.6, either way. The ground state's own program gives the stresses. Our own scripts fit the elastic constants to them, and apply the published formulas."}, "values": {"longitudinal_sound_speed_of_a_polycrystal_in_km/s": 7.11, "shear_sound_speed_of_a_polycrystal_in_km/s": 4.32, "Debye_mean_of_the_sound_speeds_in_km/s": 4.74, "highest_sound_speed_in_any_direction_in_km/s": 7.51, "lowest_sound_speed_in_any_direction_in_km/s": 3.68, "acoustic_impedance_of_a_polycrystal_in_MRayl": 18.6, "Debye_temperature_from_the_elastic_constants_in_K": 699, "least_lattice_thermal_conductivity_at_300_K_by_Cahill's_model_in_W/(m_K)": 1.61, "lattice_thermal_conductivity_at_300_K_by_Slack's_formula_in_W/(m_K)": 35.5}, "structure": {"cell": {"a": 4.039}, "sites": [["Li", "4a", 0, 0, 0], ["F", "4b", 0.5, 0.5, 0.5]], "relaxed_in": "AM05", "starting_structure": "a measured one from the Crystallography Open Database"}, "notes_on_the_results": {"notes": ["Sound, from the elastic constants by VASP's AM05: in a polycrystal 7.11 km/s lengthwise and 4.32 in shear, from a bulk modulus of 67.2 GPa, a shear modulus of 48.7 GPa and a density of 2.62 g/cm³. Its acoustic impedance is 18.6 MRayl.", "The three waves' speeds in km/s are 6.61, 4.80 and 4.80 along a. Over all directions they range from 3.68 to 7.51.", "Debye temperature: 699 K, from a mean speed of 4.74 km/s, which is over the single crystal's directions and weights the slowest waves most.", "Cahill's model gives 1.61 W/(m K) at 300 K for the conductivity that its lattice would have as a glass, which is roughly the least that it could have.", "Slack's formula gives 35 W/(m K) at 300 K, for 2 atoms in the primitive cell and a Grüneisen parameter of 1.32, which is only guessed from Poisson's ratio, 0.21. No scattering of phonons was calculated."]}, "run_times": {"this_calculation": ["The learned potential PET-OMat, finite-difference Hessian to precondition DFT's relaxation, 2 runs (2 atoms): 1 s each on 4 vCPUs (AMD EPYC).", "VASP, AM05 relaxation in a fixed cell for the elastic constants, 2 runs (2 atoms, 10×10×10 k-mesh, 1 step): 9 to 17 s each on 16 vCPUs.", "Together these used 7.1 vCPU-minutes."]}}